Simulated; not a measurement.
{"film": "amorphous In–Zn oxide (In:Zn = 2:1)", "defect": "one added H", "method": "Plane-wave PAW DFT in VASP 6.6.1, with the potentials In_d, Ga_d_GW, Zn, O and H, at 450 eV, in a periodic amorphous cell of about 72 metal atoms, made self-consistent at the one k-point (¼, ¼, ¼). Each run begins with a rough one in PBEsol, which in a charged cell gives a BRMIX warning, as it starts from neutral atoms. Every run is a single point at a structure that r²SCAN relaxed in our DFT code, in a cell that a learned potential had quenched. A defect's structure is a minimum from a search about one site. It needn't be the lowest there, nor its charge the stable one. The cell has one defect for about 100 O, and a uniform background cancels any charge. Its O are matched to the perfect film's by the least movement, which also names any vacant site, and a distance from the defect is from the nearest of that site and its H. The O K edge is the absorption of X-rays by one O's 1s electron, in the dipole approximation, as the mean of three polarisations. The cell is made self-consistent, without spin, with a whole 1s electron or half of one taken from that O and from the cell, in the meta-GGA r²SCAN or LAK. With that density held, the empty levels are found at four special k-points. A line's energy is its level, plus the cost in total energy of the whole hole in the same functional, plus one constant for each method, which puts crystalline ZnO's highest peak at 537.6 eV, the median of seven published spectra, which span 1.1 eV. Lines are Gaussians, 1 eV wide at half height, and there are no vibrations or excitations of a second electron. Everything is for 528 to 548 eV. The edge is where the cross-section first reaches 0.25 Mb, the mean energy is weighted by it, and a peak is a maximum that stands out by 3% of the highest. An initial-state shift is the depth of r²SCAN's 1s level with no hole, less the mean in the perfect cell. For that, the levels of the half of the atoms that lie furthest from the defect are aligned with the perfect cell's. The O is the hydroxyl's, or at a vacancy the one within 4 Å whose level the vacancy changes most, up or down. It's compared with the O at the same site of the perfect film. A film's spectrum would be the mean over all its O. The initial-state shifts aren't corrected for the charged defect's periodic images or background. In, Ga and Zn count as bonded to O within 2.65, 2.35 and 2.5 Å, and to H within 2.45, 2.2 and 2.25, and H to O within 1.3.", "film's_making": "The film is modelled by 8 cubic, periodic and stoichiometric cells of 168 atoms, with no surface and no hydrogen of their own. A learned potential cooled each from a melt, at 30 K/ps from 1,900 to 700 K, at no pressure. Most compositions were cooled more slowly, but those like this one then tend to crystallise. r²SCAN relaxed the cells to zero pressure, though a cube keeps a shear stress of about 1 GPa, and aged them: it put a vacancy (neutral, and +2) or a proton at each O, or a hydride beside each metal atom, relaxed, undid that and relaxed again, and kept any form that was over 0.04 eV lower with no O–O or metal–metal bond. A wider search can still find lower ones. A sputtered or ALD film isn't made so, and its structure may differ.", "known_errors": "At three sites in r²SCAN with a whole hole, a 3×3×3 mesh in place of the four k-points changed the cross-section by 1% on average, and moved the edge and peaks by at most 0.1 eV, though a faint peak can come or go. No larger cell was tried, and no second code has repeated a spectrum.", "lab_check": "Six measured peaks of crystalline β-Ga₂O₃, In₂O₃ and Mg(OH)₂ were compared with our nearest ones. On the scale that we had fixed beforehand, from the highest peaks of ZnO and MgO, r²SCAN's with a whole hole were 1.0 eV off on average, or 30% of the peaks' spacing, which misses our bar of 15%. That matched different peaks of MgO, so after seeing the spectra we set the scale here on ZnO alone. On it the miss is 0.5 eV (15%) with a whole hole in either functional, which is no fresh test. Half a hole does as well on the oxides, but gives no separate first peak in the hydroxide. The heights weren't checked, and we found no measured spectrum of a film like these or of a defect.", "series": "O K edges: added H atoms in amorphous In–Zn oxide (In:Zn = 2:1)", "cell": {"name": "cell 8, site 105", "atoms_with_no_defect": "In48 Zn24 O96", "side_Å": 13.08, "film's_density_g/cm³": 6.48}, "charge": "+1", "hydrogen_is": "a hydroxyl", "atoms_within_4_Å_of_the_defect_or_described_below,_by_their_numbers_in_this_cell,_xyz_in_Å": "H 168: 0.00 0.00 0.00; O 78: -0.86 -0.25 -0.39; O 90: 1.85 0.55 -0.41; O 127: -0.56 1.91 1.33; Zn 64: 1.12 2.13 0.39; In 20: -0.05 -1.55 -1.94; Zn 60: -2.16 1.22 0.44; In 10: -2.11 -1.77 0.74; O 125: 1.69 -2.16 -0.83; Zn 53: 2.94 -0.76 0.42; O 161: -0.38 -2.31 2.03; O 105: -0.89 -3.01 -0.42; In 28: 1.94 1.07 -2.42; O 141: -3.02 -0.12 1.68; O 133: -1.37 -0.16 -3.23; O 73: 1.23 2.97 -1.41; In 42: 1.04 -3.43 0.68; O 137: 2.41 -2.01 1.88; O 155: 1.60 -0.89 -3.24; Zn 52: -0.91 1.63 3.22; Zn 57: -3.04 -0.16 -2.22; In 37: 0.96 -1.56 3.36; O 91: -3.52 1.20 -0.92; Zn 55: -0.49 3.05 -2.28", "O": "atom 78", "is": "a hydroxyl's O", "neighbours_(and_how_many_O_each_metal_has)": "Zn at 2.13 Å (5 O), In at 2.17 Å (6 O), In at 2.27 Å (6 O); H at 0.978 Å", "from_the_defect_Å": 0.98, "in_the_perfect_film": "Zn at 2.00 Å (4 O), In at 2.07 Å (6 O), In at 2.15 Å (6 O), Zn at 2.16 Å (5 O)", "moved_from_there_Å": 0.39, "initial-state_shift_in_r²SCAN_eV": 0.56, "of_which_the_change_from_the_perfect_film_eV": 1.38, "absorption_in_the_perfect_film": {"cross-section_in_Mb_at_every_0.5_eV_from_528_eV": {"r²SCAN, whole hole": "0.00 0.00 0.00 0.01 0.03 0.06 0.12 0.24 0.42 0.61 0.70 0.75 0.75 0.74 0.71 0.64 0.52 0.49 0.61 0.74 0.85 0.95 0.92 0.85 0.87 0.77 0.60 0.51 0.45 0.38 0.32 0.29 0.26 0.27 0.31 0.33 0.31 0.28 0.27 0.30 0.34", "r²SCAN, half a hole": "0.00 0.00 0.01 0.03 0.06 0.10 0.17 0.28 0.44 0.60 0.73 0.80 0.81 0.79 0.77 0.65 0.52 0.56 0.64 0.73 0.90 1.05 1.09 1.13 1.15 1.00 0.86 0.74 0.60 0.49 0.41 0.34 0.34 0.37 0.39 0.38 0.35 0.32 0.33 0.37 0.40", "LAK, whole hole": "0.00 0.00 0.00 0.01 0.03 0.07 0.14 0.26 0.43 0.59 0.67 0.72 0.74 0.74 0.71 0.62 0.49 0.48 0.59 0.69 0.80 0.91 0.87 0.82 0.84 0.75 0.58 0.50 0.44 0.37 0.32 0.28 0.26 0.27 0.31 0.32 0.31 0.28 0.27 0.30 0.34"}, "peaks_in_eV_(and_Mb)": {"r²SCAN, whole hole": "533.8 (0.75), 538.6 (0.96), 545.5 (0.33)", "r²SCAN, half a hole": "534.0 (0.81), 539.8 (1.16), 545.1 (0.39)", "LAK, whole hole": "534.2 (0.74), 538.6 (0.91), 545.4 (0.32)"}, "edge_eV": {"r²SCAN, whole hole": 531.53, "r²SCAN, half a hole": 531.39, "LAK, whole hole": 531.48}, "mean_energy_eV": {"r²SCAN, whole hole": 538.46, "r²SCAN, half a hole": 538.71, "LAK, whole hole": 538.45}}, "absorption_with_the_defect": {"cross-section_in_Mb_at_every_0.5_eV_from_528_eV": {"r²SCAN, whole hole": "0.00 0.00 0.00 0.00 0.00 0.00 0.00 0.01 0.02 0.06 0.12 0.24 0.46 0.73 0.86 0.90 1.00 1.17 1.10 0.91 0.90 0.98 0.92 0.89 0.92 0.89 0.77 0.66 0.59 0.49 0.44 0.48 0.47 0.39 0.35 0.33 0.29 0.28 0.28 0.27 0.24", "r²SCAN, half a hole": "0.00 0.00 0.00 0.00 0.00 0.00 0.01 0.02 0.04 0.08 0.14 0.25 0.42 0.59 0.68 0.69 0.71 0.81 0.89 0.80 0.83 1.00 1.04 1.14 1.27 1.26 1.13 1.02 0.84 0.68 0.68 0.68 0.59 0.52 0.47 0.40 0.38 0.39 0.36 0.31 0.26", "LAK, whole hole": "0.00 0.00 0.00 0.00 0.00 0.00 0.00 0.01 0.02 0.06 0.12 0.23 0.43 0.71 0.88 0.92 1.02 1.20 1.11 0.87 0.81 0.92 0.91 0.85 0.87 0.85 0.76 0.66 0.60 0.51 0.43 0.45 0.47 0.41 0.36 0.33 0.29 0.27 0.27 0.27 0.24"}, "peaks_in_eV_(and_Mb)": {"r²SCAN, whole hole": "536.6 (1.18), 538.5 (0.99), 543.7 (0.49)", "r²SCAN, half a hole": "536.9 (0.89), 540.2 (1.29)", "LAK, whole hole": "536.6 (1.21), 538.7 (0.94), 543.8 (0.48)"}, "edge_eV": {"r²SCAN, whole hole": 533.52, "r²SCAN, half a hole": 533.5, "LAK, whole hole": 533.56}, "mean_energy_eV": {"r²SCAN, whole hole": 539.32, "r²SCAN, half a hole": 540.0, "LAK, whole hole": 539.32}}, "change_from_the_perfect_film_eV": {"edge": {"r²SCAN, whole hole": 1.98, "r²SCAN, half a hole": 2.11, "LAK, whole hole": 2.09}, "mean energy": {"r²SCAN, whole hole": 0.85, "r²SCAN, half a hole": 1.29, "LAK, whole hole": 0.87}}, "run_times": ["r²SCAN ground state, with core levels and field gradients, in VASP, 2 runs (168 to 169 atoms): 753 to 758 s each on 16 vCPUs (AMD EPYC, Intel Xeon).", "r²SCAN single point with a core hole, and its absorption at that density, in VASP, 2 runs (168 to 169 atoms): 1,468 to 2,128 s each on 16 vCPUs (AMD EPYC, Intel Xeon).", "r²SCAN single point with half a core hole, and its absorption at that density, in VASP, 2 runs (168 to 169 atoms): 2,092 to 2,312 s each on 16 vCPUs (Intel Xeon).", "LAK single point with a core hole, and its absorption at that density, in VASP, 2 runs (168 to 169 atoms): 1,601 to 1,989 s each on 16 vCPUs (Intel Xeon).", "LAK ground state, with core levels and field gradients, in VASP, 2 runs (168 to 169 atoms): 691 to 877 s each on 16 vCPUs (AMD EPYC)."]}